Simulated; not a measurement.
{"formula": "Ba2In2Ga", "space_group": "C2/m", "property": "plasma frequency and Fermi velocity", "method": {"name": "r²SCAN", "program": "The DFT code and BoltzTraP2 26.3.1", "known_error": "In our tests on 28 metals, its plasma frequencies missed the measured ones by 13% in the median and were mostly too high, most of all in the magnets Fe and FeSn, at 1.7 and 2.6 times the measured."}, "notes": ["BoltzTraP2 interpolated the bands from 1234 irreducible k-points. The sums over the Fermi surface are at 300 K, without spin–orbit coupling. The plasma frequency is Drude's, unscreened. All electrons are taken to have one mean free path λ, which isn't calculated. Correlations that make electrons heavier are left out."], "values": {"plasma_frequency_eV": 2.15, "rms_fermi_velocity_1e5_m_per_s": 3.45, "resistivity_times_mean_free_path_1e-16_ohm_m2": 38.8, "lowest_plasma_frequency_eV": 1.18, "highest_plasma_frequency_eV": 2.93, "resistivity_times_mean_free_path_along_best_axis_1e-16_ohm_m2": 21.3, "resistivity_times_mean_free_path_along_worst_axis_1e-16_ohm_m2": 115}, "structure": {"cell": {"a": 13.213, "b": 4.654, "c": 12.733, "beta": 113.44}, "sites": [["Ba", "4i", 0.1065, 0, 0.3964], ["Ba", "4i", 0.2917, 0, 0.8608], ["In", "4i", 0.0351, 0, 0.9072], ["In", "4i", 0.387, 0, 0.3794], ["Ga", "4i", 0.4431, 0, 0.1901]], "relaxed_in": "r²SCAN", "starting_structure": "a calculated one from the Alexandria database"}, "ground_state": {"method": "r²SCAN", "program": "dft", "energy_above_hull_meV_per_atom": 50, "magnetic_order": "none"}, "notes_on_the_results": {"notes": ["The plasma frequency is 2.93 eV along b, 1.97 at 7° from c and 1.18 at 7° from the normal to the bc plane, with a root mean square of 2.15. On their own k-mesh, these sums have 0.53 states per eV and atom at the Fermi level.", "The resistivity times λ is 21.3 × 10⁻¹⁶ Ω m² along b, 45.9 at 9° from c and 115 at 9° from the normal to the bc plane, with a harmonic mean of 38.8."]}, "run_times": {"this_property": ["r²SCAN single point with band energies, 7 runs (10 atoms, 135 k-points): from 12 s (bands at 69 k-points) to 68 s (bands at 1,234 k-points) on 16 vCPUs (AMD EPYC), summing to 3.3 min.", "BoltzTraP2, band interpolation and Boltzmann transport, 4 runs (10 atoms, 7 bands): from 3 s (69 irreducible k-points) to 9 s (1,234 irreducible k-points) on 4 vCPUs (AMD EPYC), summing to 19 s.", "Together these used 54 vCPU-minutes."]}}